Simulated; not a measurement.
{"formula": "C10H6CaN4O4", "space_group": "I4_1/amd", "property": "Seebeck coefficient against doping and temperature", "of": {"carriers": "holes"}, "method": {"name": "Boltzmann equation at a constant relaxation time, on HSE06's bands with spin–orbit coupling, as our own script fitted them to its levels and r²SCAN's", "program": "The DFT code and BoltzTraP2 26.3.1", "known_error": "In our only tests with gaps over 1 eV in r²SCAN, on three oxides and TiCoSb, whose gaps reach 2.2 eV, it fell short of all 14 measured coefficients, typically by a third."}, "notes": ["BoltzTraP2 interpolated the bands from 49 k-points that symmetry leaves distinct, and misses further points near the edges by about 2 meV.", "Each mass is that of one parabolic band with as many holes and the same conductivity or Seebeck coefficient.", "The values without an axis are for grains of all orientations side by side.", "While one sign of carrier conducts, the coefficient depends on how the relaxation time changes with energy, and not on its length. The second set of values has scattering in proportion to the density of states, which in doped crystals missed measurements by more, nearly always falling short, and sometimes had the wrong sign.", "Doping only moves the Fermi level in the static crystal's bands, which is crude at 10²¹ per cm³. Phonon drag and polarons are left out, and whether the crystal can be so doped or so heated isn't calculated.", "The remaining notes are on the crystal's structure and ground state.", "The gap in r²SCAN+rVV10 is typically 20 to 30% too narrow, by our tests."], "caution": "Some of these results are doubtful; see the notes after them.", "values": {"net_doping_per_cm3": [1e+18, 1e+19, 1e+20, 1e+21], "seebeck_coefficient_microvolt_per_K": {"300 K": [766, 568, 368, 165], "600 K": [805, 606, 408, 206], "900 K": [823, 624, 426, 224]}, "seebeck_coefficient_with_scattering_by_density_of_states_microvolt_per_K": {"300 K": [777, 579, 379, 170], "600 K": [797, 598, 399, 195], "900 K": [811, 613, 414, 211]}, "seebeck_coefficient_by_axis_microvolt_per_K": {"a": {"300 K": [764, 566, 367, 162], "600 K": [802, 603, 405, 203], "900 K": [819, 620, 422, 220]}, "c": {"300 K": [829, 630, 432, 231], "600 K": [862, 664, 464, 260], "900 K": [882, 684, 485, 284]}}, "conductivity_over_relaxation_time_1e18_per_ohm_m_s": {"300 K": [0.0035, 0.035, 0.35, 3.4], "600 K": [0.0031, 0.031, 0.3, 2.9], "900 K": [0.0025, 0.025, 0.25, 2.4]}, "conductivity_over_relaxation_time_by_axis_1e18_per_ohm_m_s": {"a": {"300 K": [0.0051, 0.051, 0.51, 5.0], "600 K": [0.0044, 0.044, 0.44, 4.2], "900 K": [0.0035, 0.035, 0.35, 3.3]}, "c": {"300 K": [0.0003, 0.003, 0.03, 0.34], "600 K": [0.00043, 0.0043, 0.043, 0.46], "900 K": [0.00046, 0.0046, 0.046, 0.47]}}, "fermi_level_below_the_valence_band_top_eV": {"300 K": [-0.19, -0.13, -0.07, 0.0], "600 K": [-0.4, -0.28, -0.16, -0.03], "900 K": [-0.63, -0.46, -0.28, -0.09]}, "conductivity_mass_in_electron_masses": {"300 K": [8.0, 8.0, 8.0, 8.2], "600 K": [9.2, 9.2, 9.3, 9.6], "900 K": [11, 11, 11, 12]}, "seebeck_mass_in_electron_masses": {"300 K": [8.3, 8.2, 8.1, 7.0], "600 K": [5.6, 5.6, 5.5, 5.1], "900 K": [4.3, 4.3, 4.2, 3.9]}, "highest_power_factor_over_relaxation_time_1e10_W_per_m_K2_s": {"300 K": 9.5, "600 K": 12, "900 K": 12}, "doping_at_that_power_factor_per_cm3": {"300 K": 8e+20, "600 K": 1e+21, "900 K": 1e+21}, "seebeck_coefficient_at_that_power_factor_microvolt_per_K": {"300 K": 186, "600 K": 206, "900 K": 224}, "gap_of_these_bands_eV": 4.62}, "structure": {"origin_choice": 2, "cell": {"a": 6.495, "c": 25.402}, "sites": [["Ca", "4a", 0, 0.75, 0.125], ["C", "8e", 0, 0.25, 0.1081], ["C", "8e", 0, 0.25, 0.168], ["C", "8e", 0, 0.25, 0.2727], ["C", "16h", 0, 0.0676, 0.2444], ["O", "16h", 0, 0.0782, 0.0857], ["N", "16h", 0, 0.0668, 0.1917], ["H", "8e", 0, 0.25, 0.3153], ["H", "16h", 0, 0.0802, 0.7358]], "relaxed_in": "r²SCAN+rVV10", "starting_structure": "a measured one from the Crystallography Open Database"}, "ground_state": {"method": "r²SCAN+rVV10", "program": "dft", "energy_above_hull_meV_per_atom": 218, "magnetic_order": "none"}, "notes_on_the_results": {"notes": ["The holes are so heavy that they may hop rather than move in bands, which the calculation assumes.", "The bands are r²SCAN's, corrected by a fit to HSE06's own levels at 33 k-points. Near the edges the fit misses a point that is left out of it by about 7 meV, on average.", "The bands have a gap of 4.62 eV, against a gap of 3.37 eV in r²SCAN with spin–orbit coupling.", "Within 0.3 eV of their top, the valence bands have maxima at the zone-boundary point k = (0.5, 0.5, 0.5) (one valley), at the zone-boundary point k = (0.5, 0.5, 0) (one valley, 0.01 eV lower), at a point near k = (0.37, 0.37, 0) (4 valleys, 0.09 eV lower) and at the zone-boundary point k = (0.5, 0, 0.5) (2 valleys, 0.19 eV lower). Here k is in the reciprocal axes of the conventional cell. Near the valence band's top the fit misses one of HSE06's own levels by 29 meV, so a valley there may be only the fit's, and the holes' masses and coefficients may be well off. Valleys with a barrier of under 15 meV between them count as one.", "The highest power factor is sought among the dopings of 10¹⁷ to 10²¹ per cm³ that give the coefficient the carriers' own sign, and leave the Fermi level within 0.5 eV of the gap. At 600 and 900 K it is still rising at one of those limits."]}, "run_times": {"this_property": ["r²SCAN single point (50 atoms, 25 k-points): 14 s on 4 vCPUs (AMD EPYC).", "r²SCAN single point (50 atoms, 64 k-points): 9 s on 16 vCPUs (AMD EPYC).", "r²SCAN single point with band energies, 2 runs (50 atoms, 25 k-points): 14 s (bands at 27 k-points) and 17 s (bands at 17 k-points) on 16 vCPUs (AMD EPYC).", "r²SCAN+SOC single point with band energies, 3 runs (50 atoms, 25 k-points): from 23 s (bands at 3 k-points) to 98 s (bands at 61 k-points) on 16 vCPUs (Intel Xeon), summing to 2.5 min.", "Gaussian-process model of a hybrid's correction to the bands, 3 runs: 1 to 2 s each on 4 vCPUs (AMD EPYC), summing to 4 s.", "HSE06+SOC single point with band energies, 4 runs (50 atoms, 9 k-points, light settings): from 1.8 min (bands at 6 k-points) to 3.2 min (bands at 9 k-points) on 32 vCPUs (Intel Xeon), summing to 11 min.", "BoltzTraP2, band interpolation and Boltzmann transport (50 atoms, 26 bands, 49 irreducible k-points): 4 s on 4 vCPUs (AMD EPYC).", "BoltzTraP2, band interpolation and search for valleys (50 atoms, 26 bands, 49 irreducible k-points): 3 s on 4 vCPUs (AMD EPYC).", "Together these used 6.5 vCPU-hours."]}}